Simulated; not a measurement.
{"formula": "NaLi6IrO6", "space_group": "C2/m", "property": "relaxed structure and formation energy", "method": {"name": "r²SCAN", "program": "our DFT code", "known_error": "On oxides and halides in our tests, it missed measured formation enthalpies by 0.07 eV per atom and volumes by 1% on average. Its competing phases and elements may have used any of our builds. Put on one zero, their energies agreed within 0.13 meV per atom in nine of ten, but about one magnetic run in fifty ended in another state."}, "notes": ["A learned potential took the relaxation's first steps, and DFT finished it. No distortion of lower symmetry was looked for, except any that an order of spins or orbitals brings, so the crystal may be unstable against one.", "The values with spin–orbit coupling rest on a further run, with no atom moved and the spins started along c. All the others leave it out. In our tests on six compounds, our DFT code and VASP differed by 0.01 eV per atom on average in the coupling's effect on the formation energy.", "The hull is built from a list of measured and predicted phases of these elements, in the same method. Most of those were relaxed by a learned potential and then loosely by DFT, which in a few left the potential's cell as it was.", "In our tests the cohesive energies of 22 transition metals missed by 0.4 eV per atom on average, and a compound carries its elements' errors in proportion.", "A label such as Li1 counts that element's sites, in the structure's order.", "The formation energy is relative to bcc Na, bcc Li, fcc Ir and O₂ molecules.", "Our list of phases has no other structure of this formula, so none was compared.", "Its gap is called direct or indirect in the zone of the magnetic cell, which is twice as large as the crystal's primitive cell and folds its bands.", "The magnetic orders were compared without spin–orbit coupling, which is strong on Ir, and can change which is lowest.", "r²SCAN can choose the wrong magnetic order, or give one to a crystal that really has none."], "caution": "Some of these results are doubtful; see the notes after them.", "structure": {"cell": {"a": 5.828, "b": 8.748, "c": 5.15, "beta": 100.94}, "sites": [["Na", "2a", 0, 0, 0], ["Li", "4h", 0, 0.1672, 0.5], ["Li", "8j", 0.1639, 0.3299, 0.1436], ["Ir", "2d", 0, 0.5, 0.5], ["O", "4i", 0.2215, 0, 0.6544], ["O", "8j", 0.136, 0.3347, 0.7601]], "relaxed_in": "r²SCAN", "before_relaxation": {"source": "a calculated one, made by putting other elements into a structure from the Materials Project or the Crystallography Open Database and relaxing it with the learned potential PET-OMat", "space_group": "R-3m", "cell": {"a": 8.187, "c": 7.133}, "sites": [["Na", "3a", 0, 0, 0], ["Li", "18g", 0.3396, 0, 0.5], ["Ir", "3b", 0, 0, 0.5], ["O", "18h", 0.1178, 0.8822, 0.6585]]}}, "values": {"formation_energy_eV_per_atom": -1.726, "energy_above_hull_meV_per_atom": 34, "cohesive_energy_eV_per_atom": 4.21, "band_gap_eV": 0.42, "gap_is_direct": false, "least_direct_gap_eV": 0.45, "density_g_per_cm3": 4.55, "volume_Å3_per_atom": 9.21, "magnetic_order": "antiferromagnetic", "kind_of_order_is_decided_in_this_method": true, "net_moment_μB_per_formula_unit": 0.0, "formation_energy_with_spin_orbit_eV_per_atom": -1.737, "band_gap_with_spin_orbit_eV": 0.41, "dimensions_of_bonding": 3, "is_polar": false, "nearest_neighbours_Å": {"Li–O": 1.86, "Ir–O": 1.94, "Na–O": 2.39}, "neighbours": {"Na": "6 O (2 at 2.39 and 4 at 2.67 Å) and 4 Li at 2.67 Å", "Li1": "6 O (2 at 2.01, 2 at 2.04 and 2 at 2.72 Å) and 4 Li (2 at 2.42 and 2 at 2.64 Å)", "Li2": "4 O at 1.86 to 1.95 Å [LiO₄ tetrahedron, angles 95 to 120°]", "Ir": "6 O (2 at 1.94 and 4 at 2.03 Å) [IrO₆ octahedron]", "O1": "4 Li (2 at 1.87 and 2 at 2.01 Å), 1 Ir at 1.94 Å and 1 Na at 2.39 Å", "O2": "5 Li (4 at 1.86 to 2.04 and 1 at 2.72 Å), 1 Ir at 2.03 Å and 1 Na at 2.67 Å"}, "shortest_distances_of_other_pairs_Å": {"Li–Li": 2.18, "Li–Ir": 2.68, "Na–Ir": 3.5}, "lowest_mixture_of_other_formulas": [{"formula": "Li2O", "space_group": "Fm-3m", "share_of_atoms": 0.429, "formation_energy_eV_per_atom": -1.982, "structure_is_from": "the Materials Project"}, {"formula": "Li3IrO4", "space_group": "C2/m", "share_of_atoms": 0.381, "formation_energy_eV_per_atom": -1.658, "structure_is_from": "OQMD"}, {"formula": "Na3IrO4", "space_group": "C2/m", "share_of_atoms": 0.191, "formation_energy_eV_per_atom": -1.464, "structure_is_from": "our own calculations"}], "energy_above_that_mixture_meV_per_atom": 34}, "notes_on_the_results": {"notes": ["The crystal's relaxation began in space group R-3m with 14 atoms in the primitive cell, and didn't keep that symmetry.", "Through its 6 O, Na shares edges with 8 Li and 2 Ir, and corners with 12 Li and 2 Ir. Through its 6 O, Li1 shares edges with 2 Na, 7 Li and 3 Ir, and corners with 2 Na and 8 Li (Li–O–Li 125 to 166°). Through its 4 O, Li2 shares edges with 1 Na, 4 Li and 1 Ir, and corners with 2 Na, 7 Li (Li–O–Li 106 to 166°) and 2 Ir. Through its 6 O, Ir shares edges with 2 Na and 10 Li, and corners with 2 Na and 8 Li.", "The starting structure's symmetry leaves electrons in a partly filled degenerate level, so strains that split it were tried too, and led to this state.", "Spin–orbit coupling changes the gap by at most a third, and on average narrows the direct gaps by under a third of the least one, so the bands are taken not to be inverted by it.", "Without a U, the gap in r²SCAN of a compound with moments on an open d shell can be several times too narrow.", "By the formula's charges, its Ir has four 5d electrons, and in an octahedron spin–orbit coupling usually leaves such an ion with no moment (J = 0). So the real crystal may well have no moments on Ir, and no order of them. In our tests K₂OsBr₆ and Ba₂YIrO₆ kept their moments even with the coupling, though both are really non-magnetic (Warzanowski et al., doi:10.1103/PhysRevB.108.125120, 2023; and Hammerath et al., arXiv:1707.06027, 2017)."]}, "run_times": {"relaxation_and_ground_state": ["The learned potential PET-MAD, first guess at the structure, which DFT may not use (14 atoms): 9 s on 4 vCPUs (AMD EPYC).", "Our DFT code, r²SCAN single point, 7 runs (14 atoms): from 6 s (80 k-points, spin-polarised) to 16 s (144 k-points, spin-polarised, light settings) on 4 vCPUs, summing to 72 s.", "Our DFT code, r²SCAN single point, 15 runs (spin-polarised): from 7 s (56 atoms, 108 k-points, light settings) to 50 s (28 atoms, 350 k-points) on 16 vCPUs, summing to 4.7 min.", "Our DFT code, r²SCAN relaxation, 5 runs (spin-polarised): from 9 s (14 atoms, 7×7×7 k-mesh, 6 steps) to 1.7 min (28 atoms, 350 k-points, 9 steps) on 16 vCPUs, summing to 2.8 min.", "Our DFT code, r²SCAN single point, 2 runs (28 atoms, spin-polarised): 23 s (175 k-points, light settings) and 40 s (144 k-points) on 16 vCPUs.", "Our DFT code, r²SCAN relaxation (28 atoms, 72 k-points, spin-polarised, 8 steps): 4.0 min on 16 vCPUs (Intel Xeon).", "Our DFT code, r²SCAN single point with band energies, 3 runs (28 atoms, spin-polarised): from 8 s (50 k-points, bands at 15 k-points) to 85 s (160 k-points, bands at 274 k-points) on 16 vCPUs, summing to 2.1 min.", "Our DFT code, r²SCAN+SOC single point with band energies, 2 runs (28 atoms, 50 k-points): 45 s (with a search for the band edges over many further k-points) and 55 s (bands at 15 k-points) on 16 vCPUs (Intel Xeon).", "Together these used 4.4 vCPU-hours."]}}